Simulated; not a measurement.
{"formula": "LaAgOSe", "space_group": "P4/nmm", "property": "spin–orbit splittings at the band edges", "method": {"name": "r²SCAN with spin–orbit coupling", "program": "dft", "known_error": "In our tests on 11 semiconductors with no atom heavier than tellurium, r²SCAN's split-off energies were typically 5% under the measured ones (in Carrier and Wei, arXiv:cond-mat/0403409), while its gaps are usually too narrow, and its spin splittings have had only one test against measurement (Sakano et al., arXiv:1205.3005)."}, "notes": ["The bands, and so the gap, were made self-consistent with spin–orbit coupling, with no atom moved.", "The crystal has an inversion, which with time reversal keeps every level twofold, so no band's spins are split.", "The remaining notes are on the crystal's structure and ground state.", "r²SCAN puts Cu's and Ag's filled d levels too high, so such a compound's gap is typically 0.6 to 1.1 eV too narrow, and can close."], "structure": {"origin_choice": 2, "cell": {"a": 4.129, "c": 9.422}, "sites": [["Ag", "2a", 0.75, 0.25, 0], ["La", "2c", 0.25, 0.25, 0.3718], ["O", "2b", 0.75, 0.25, 0.5], ["Se", "2c", 0.25, 0.25, 0.8036]], "relaxed_in": "r²SCAN", "starting_structure": "a calculated one, made by putting other elements into a structure from the Materials Project or the Crystallography Open Database and relaxing it with the learned potential PET-OMat"}, "values": {"r²SCAN_gap_without_the_coupling_eV": 1.67, "r²SCAN_gap_with_the_coupling_eV": 1.58, "valence_top_at": "Γ", "conduction_bottom_at": "Γ", "valence_spin_splitting_meV": 0, "valence_spin_splitting_coefficient_α_eV_Å": 0, "conduction_spin_splitting_meV": 0, "conduction_spin_splitting_coefficient_α_eV_Å": 0}, "ground_state": {"method": "r²SCAN", "program": "dft", "energy_above_hull_meV_per_atom": 0, "magnetic_order": "none"}, "notes_on_the_results": {"notes": ["Without the coupling, neither edge is a threefold level that lies clear of the other bands, so no split-off energy is given."]}, "run_times": {"this_property": ["r²SCAN+SOC single point with band energies (8 atoms, 64 k-points, with a search for the band edges over many further k-points): 10 s on 16 vCPUs (AMD EPYC)."]}}